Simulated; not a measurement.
{"title": "Diffusion of Ge through Mo₃Al, by Mo vacancies", "series": ["Ge in intermetallic compounds, on a host atom's site", "Guests in Mo₃Al, on the Mo site"], "method": "Plane-wave PAW DFT in our DFT code, in a neutral periodic cell of the ideal crystal, of fixed size, at 0 K, with no zero-point energy or spin–orbit coupling. The learned potential PET-MAD-S 1.6 proposed starting structures, and gives none of the values. r²SCAN relaxed them with quicker settings: a 2×2×2 k-mesh, a smearing of 0.2 eV, coarser grids, larger cores for a host's late metals, and plane waves that fade out around 390 eV. r²SCAN's energies are single points at those structures, on a 5×5×5 mesh (interpolated from a coarser one) with that cutoff at 450 eV and a search for lower electronic and magnetic states, and are extrapolated from a smearing of 0.1 eV to none. PBEsol, RPBE and optB86b-vdW gave single points on the coarse mesh, with spin only where r²SCAN has moments and with those structures stretched to each one's own lattice, and take r²SCAN's correction for the mesh.", "search": "The potential found 13 forms and tried 88 paths between them. r²SCAN then made 14 relaxations, screened the saddles that could matter by single points, and made 7 climbing-image elastic bands, from bent starts. No saddle's vibrations were calculated. The search allows one vacancy, within 4.7 Å of the guest, and at most one host atom on a wrong site, so it leaves out clusters of vacancies. This is diffusion through the perfect lattice, while in a real film grain boundaries are often much faster.", "definitions": "The migration barrier is the highest saddle of the lowest path found on which the guest can travel without end, over the defect's lowest form. The pair has to travel as a whole, so the vacancy must also get round the guest, or leave it and come back. A binding energy is positive where the two attract. The activation energies are the highest saddle over the lone guest on its site, with and without the cost of making the vacancy, and hold at low temperature while few guests are paired. But where a vacancy costs less than the binding energy, most guests on these sites are paired in equilibrium, so the one with equilibrium vacancies counts from the pair, and equals the migration barrier. Clusters aren't allowed for. A guest that prefers another sort of site has to pay that difference too. A removed host atom goes to a reservoir at either of two limits. Each is where the host meets that pure element (body-centred cubic Mo; face-centred cubic Al) or, if that comes first, where the other element's vacancies cost nothing. Each method has its own limits, which are named as in r²SCAN. These are outer bounds, which ignore antisites, the host's other compounds and any that the guest would form. A relaxation volume is by how much the defect would swell a free crystal, and directions are on the conventional cell's three axes.", "known_errors": "Against measurements, the main method's activation energies with equilibrium vacancies, taken at a pure element's chemical potential or midway between the two and not at these records' narrower limits, were 51% off on average (2.25 eV, and at worst 101% too high, for Mo in MoSi₂) for 10 cases in TiC, ZrC, NbC, NiAl, MoSi₂, TiSi₂, CoSi₂ and TiN, and 9 were too high. That misses our mark for the values. The other functionals erred alike. The cell's size and the search's limits explain a part. The rest, which wasn't tested, is probably that real samples are off stoichiometry, and diffuse by clusters of defects or along boundaries. So diffusion in a real film may be many decades faster. The barrier wasn't checked apart from the other terms. In tests, a final mesh 1.6 times as dense moved 9 barriers by 0.01 eV on average (0.4% of their size, and 0.03 eV at most), and 21 vacancies' formation energies by 0.03 eV on average (1.4% of their size, and 0.13 eV at most). Cells of twice the size moved 14 barriers by 0.09 eV on average (3.0% of their size, and 0.39 eV at most), and 12 vacancies' formation energies by 0.07 eV on average (2.3% of their size, and 0.29 eV at most). VASP in our DFT code's place moved 7 barriers by 0.01 eV on average (0.3% of their size, and 0.02 eV at most), and 4 vacancies' formation energies by 0.01 eV on average (0.3% of their size, and 0.02 eV at most). The search can miss a lower path or form. Of 53 routes that a test searched again, twice as hard and with other potentials, 4 ended with a saddle or a resting form over 0.1 eV lower, and 2 with one that much higher, by up to 23% of the barrier. Binding energies are less sure in proportion. The denser mesh moved 7 of them by 0.03 eV on average (9% of their size, and 0.06 eV at most), and the larger cells moved 10 by 0.04 eV (10%, and 0.14 eV at most).", "doubts": ["Some of these results are doubtful; see the notes after them."], "host": {"name": "Mo₃Al", "structure": "Cr₃Si type (A15)", "space_group": "Pm-3n (223)", "r²SCAN lattice constants, Å": [4.947, 4.947, 4.947], "r²SCAN bulk modulus, GPa": 235, "supercell": "128 sites, at least 13.99 Å from their images", "formation energy, eV per atom": {"r²SCAN": -0.26, "PBEsol": -0.24, "RPBE": -0.23, "optB86b-vdW": -0.23}, "r²SCAN mean Bader charges, e": {"Mo": -0.39, "Al": 1.18}, "r²SCAN chemical potentials, in eV from the pure elements'": {"Mo-rich": {"Mo": 0.0, "Al": -1.03}, "Al-rich": {"Mo": -0.34, "Al": 0.0}}}, "values": {"migration barrier, eV": {"r²SCAN": 3.18, "PBEsol": 3.22, "RPBE": 2.94, "optB86b-vdW": 3.06}, "vacancy's formation energy, eV": {"against pure Mo": {"r²SCAN": 3.36, "PBEsol": 3.35, "RPBE": 3.05, "optB86b-vdW": 3.2}, "Mo-rich": {"r²SCAN": 3.36, "PBEsol": 3.35, "RPBE": 3.05, "optB86b-vdW": 3.2}, "Al-rich": {"r²SCAN": 3.02, "PBEsol": 3.03, "RPBE": 2.74, "optB86b-vdW": 2.9}}, "activation energy with equilibrium vacancies, eV": {"Mo-rich": {"PBEsol": 5.1, "RPBE": 4.66, "optB86b-vdW": 4.84}, "Al-rich": {"PBEsol": 4.78, "RPBE": 4.35, "optB86b-vdW": 4.54}}, "r²SCAN binding energy of a pair 4.63 Å apart, partly with the quicker settings, eV": 0.08, "the path's highest hop that moves the guest": {"in which": "the guest moves 2.78 Å", "its top over the lowest pair, eV": {"r²SCAN": 2.04, "PBEsol": 2.01, "RPBE": 1.83, "optB86b-vdW": 1.92}}, "directions": "That barrier is for travel in all three dimensions."}, "rates": {"about": "Each is log₁₀ of a rate in s⁻¹, as ν exp(−E/kT) with that functional's energy. ν is 3.8 THz, the frequency in a sine-shaped well of the limiting hop's r²SCAN height, length and mass. That leaves out the entropy and the number of equivalent hops, which can add two or more decades, and an error of 0.1 eV is 0.75 decades at 400 °C.", "one pair's passages over the highest saddle": {"100 °C": {"r²SCAN": -30.4, "PBEsol": -30.9, "RPBE": -27.2, "optB86b-vdW": -28.8}, "400 °C": {"r²SCAN": -11.2, "PBEsol": -11.5, "RPBE": -9.5, "optB86b-vdW": -10.4}, "800 °C": {"r²SCAN": -2.4, "PBEsol": -2.5, "RPBE": -1.2, "optB86b-vdW": -1.8}}}, "the lowest form, in r²SCAN": {"form": "The guest is on a site of Al, 0.07 Å from its centre. Empty or shared site: Mo (2.7 Å from the guest). An atom of Al (2.7 Å from the guest) stands on a site of Mo.", "guest's nearest atoms' distances, Å": {"Al": [2.7], "Mo": [2.73, 2.73, 2.77, 2.77, 2.77, 2.78, 2.78, 2.79, 2.81, 2.82]}, "guest's Bader charge, e": -0.83, "guest's Bader volume, Å³": 18.0, "guest's moment, μB": 0.0, "relaxation volume, Å³": -4.0, "atoms around the guest (x y z from it, Å)": "Al -1.10 0.00 -2.47; Mo 2.43 1.24 0.04; Mo 2.43 -1.24 0.04; Mo 1.18 0.00 2.50; Mo -0.06 2.46 1.27; Mo -0.06 -2.46 1.27; Mo -0.07 2.49 -1.22; Mo -0.08 -2.49 -1.22; Mo -1.30 0.00 2.47; Mo -2.53 -1.24 0.00; Mo -2.53 1.24 0.00"}, "the highest saddle, in r²SCAN": {"on a hop in which": "an atom of Mo moves 3.11 Å", "that atom's nearest atoms' distances, Å": {"Mo": [2.48, 2.49, 3.05, 3.11], "Ge": [2.48], "Al": [2.49, 2.69]}, "guest's nearest atoms' distances, Å": {"Mo": [2.48, 2.61, 2.62, 2.67, 2.69, 2.72, 2.75, 2.75, 2.76, 2.85], "Al": [3.15]}, "guest's Bader charge, e": -0.76, "guest's Bader volume, Å³": 15.9, "guest's moment, μB": 0.0, "relaxation volume, Å³": -1.2, "atoms around the guest (x y z from it, Å)": "Mo -1.86 -1.40 0.86; Mo 1.07 2.38 0.06; Mo 2.34 -0.12 -1.17; Mo -0.18 1.12 -2.41; Mo 2.33 -0.13 1.33; Mo 0.88 -2.57 0.18; Mo -0.18 -1.38 -2.37; Mo -1.43 2.35 0.05; Mo -0.22 1.10 2.52; Mo -2.64 -0.06 -1.09; Al -0.01 -1.40 2.82"}, "path": {"about": "Energies here are r²SCAN's with the quicker settings, over form A, which is the lowest with the final ones. These hops can be repeated without end, and each round advances the guest by 2.47 Å along [1 0 0] on average.", "forms": {"A": {"energy, eV": 0.0, "form": "The guest is on a site of Al, 0.07 Å from its centre. Empty or shared site: Mo (2.7 Å from the guest). An atom of Al (2.7 Å from the guest) stands on a site of Mo."}, "B": {"energy, eV": 0.34, "form": "The guest is on a site of Al, 0.08 Å from its centre. Empty or shared site: Mo (2.7 Å from the guest). An atom of Al (2.8 Å from the guest) stands on a site of Mo."}, "C": {"energy, eV": 0.35, "form": "The guest is on a site of Al, 0.05 Å from its centre. Empty or shared site: Mo (2.7 Å from the guest). An atom of Al (2.9 Å from the guest) stands on a site of Mo."}, "D": {"energy, eV": 1.86, "form": "The guest is on a site of Mo, 0.17 Å from its centre. Empty or shared site: Al (2.8 Å from the guest). An atom of Al (3.3 Å from the guest) stands on a site of Mo."}, "E": {"energy, eV": 1.0, "form": "The guest is on a site of Mo, 0.11 Å from its centre. Empty site: Mo (3.1 Å from the guest)."}}, "hops": [{"from": "B", "to": "C", "in which": "an atom of Mo moves 3.11 Å", "top, eV": 3.13}, {"from": "C", "to": "D", "in which": "the guest moves 2.78 Å", "top, eV": 2.04}, {"from": "D", "to": "E", "in which": "an atom of Al moves 2.77 Å", "top, eV": 2.58}, {"from": "E", "to": "E", "in which": "the guest moves 3.21 Å", "top, eV": 1.95}, {"from": "E", "to": "D", "in which": "an atom of Al moves 2.77 Å", "top, eV": 2.58}, {"from": "D", "to": "C", "in which": "the guest moves 2.78 Å", "top, eV": 2.04}, {"from": "C", "to": "C", "in which": "an atom of Mo moves 2.26 Å", "top, eV": 1.61}, {"from": "C", "to": "B", "in which": "an atom of Al moves 3.23 Å", "top, eV": 2.13}]}, "notes_on_the_results": {"doubts": ["A host atom's hop limits the path, and atoms can take wrong sites well under its top. Cycles with two host atoms on wrong sites weren't tried, so the barrier is an upper bound.", "The host's atoms are arranged otherwise in the lowest pair than round the lone vacancy. The other methods take r²SCAN's choice for each, which may itself make their binding energies differ."]}, "run_times": ["r²SCAN relaxation of the perfect supercell, in our DFT code (128 atoms): 73 s on 16 vCPUs (AMD EPYC).", "r²SCAN single points at the full cutoff, on the fine mesh with a search for lower electronic states, and on the coarse mesh, in our DFT code, 6 runs (127 to 128 atoms): 38 to 57 s each on one H100.", "single points in PBEsol, RPBE, optB86b-vdW, in our DFT code, 4 runs (127 to 128 atoms): 11 to 22 s each on one H100.", "relaxations of a reference crystal or molecule in each functional, in our DFT code, 8 runs (1 to 8 atoms): 5 to 21 s each on 8 vCPUs (AMD EPYC).", "a search for forms and paths with the learned potential PET-MAD-S 1.6, which only proposes structures (127 atoms): 919 s on 8 vCPUs (Intel Xeon).", "a stretch of the search for the lowest path, which is many r²SCAN relaxations and elastic bands, in our DFT code (127 atoms): 227 s on one H100.", "a search for single sites' forms with the learned potential PET-MAD-S 1.6, which only proposes structures, 2 runs (127 to 128 atoms): 125 to 300 s each on 4 vCPUs (AMD EPYC).", "r²SCAN relaxations of one site, in our DFT code, 2 runs (127 to 128 atoms): 164 to 239 s each on 8 vCPUs (AMD EPYC, AMD EPYC 9755)."]}